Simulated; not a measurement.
{"formula": "Ca3MgTe4", "space_group": "P4/mmm", "property": "dielectric response", "method": {"name": "r²SCAN perturbation theory for the field, and r²SCAN+rVV10 finite displacements for the vibrations, at 0 K", "program": "dft", "known_error": "In our tests against measurements, in r²SCAN, electronic permittivities of main-group and closed-shell compounds were typically 4% too high (65 crystals)."}, "notes": ["The indices and the reflectance, at normal incidence, hold well below the gap and above the vibrations, and the polarisability is by Clausius and Mossotti's relation. A single permittivity is a mean over directions, and the single index and the reflectance follow from the mean electronic permittivity. The principal indices are listed lowest first, and the birefringence is their spread.", "Tensors have x along a and y in the plane of a and b, and a Born tensor is that of the atom at its site's listed position, with a row for each direction of the field. An element's sites are numbered in the structure's order.", "The listed frequencies are harmonic, at Γ and transverse, with each degenerate set given once. Stability away from Γ wasn't calculated.", "The values leave out spin–orbit coupling.", "The remaining notes are on the crystal's structure and ground state.", "The gap in r²SCAN+rVV10 is typically 20 to 30% too narrow, by our tests.", "With spin–orbit coupling a gap in r²SCAN+rVV10 is usually too narrow, so it needn't be nearer the real one than the gap without."], "caution": "Some of these results are doubtful; see the notes after them.", "values": {"static_permittivity": null, "electronic_permittivity": 6.38, "ionic_permittivity": null, "refractive_index": 2.52, "principal_refractive_indices": [2.519, 2.528, 2.528], "birefringence": 0.01, "reflectance_below_the_gap": 0.187, "electronic_polarisability_Å3_per_formula_unit": 37.5, "static_permittivity_tensor": null, "electronic_permittivity_tensor": [[6.39, 0, 0], [0, 6.39, 0], [0, 0, 6.34]], "born_charges_e": [{"site": "Ca1", "mean": 2.41, "tensor": [[2.34, 0, 0], [0, 2.34, 0], [0, 0, 2.54]]}, {"site": "Ca2", "mean": 2.33, "tensor": [[2.32, 0, 0], [0, 2.32, 0], [0, 0, 2.34]]}, {"site": "Mg", "mean": 2.75, "tensor": [[2.84, 0, 0], [0, 2.84, 0], [0, 0, 2.56]]}, {"site": "Te1", "mean": -2.38}, {"site": "Te2", "mean": -2.61, "tensor": [[-2.76, 0, 0], [0, -2.76, 0], [0, 0, -2.31]]}, {"site": "Te3", "mean": -2.41, "tensor": [[-2.34, 0, 0], [0, -2.34, 0], [0, 0, -2.54]]}], "infrared_active_frequencies_cm-1": [28, 48, 58, 80, 111, 144, 178, 181, 186, 197], "permittivity_that_each_adds": null, "other_optical_frequencies_cm-1": [44, 96, 180, 194], "highest_polar_longitudinal_frequency_cm-1": 242}, "structure": {"cell": {"a": 4.432, "c": 12.46}, "sites": [["Ca", "1a", 0, 0, 0], ["Ca", "2h", 0.5, 0.5, 0.2533], ["Mg", "1b", 0, 0, 0.5], ["Te", "1c", 0.5, 0.5, 0], ["Te", "1d", 0.5, 0.5, 0.5], ["Te", "2g", 0, 0, 0.259]], "relaxed_in": "r²SCAN+rVV10", "starting_structure": "a calculated one from the Alexandria database"}, "ground_state": {"method": "r²SCAN+rVV10", "program": "dft", "energy_above_hull_meV_per_atom": 36, "magnetic_order": "none"}, "notes_on_the_results": {"notes": ["The static permittivity is too unsure to count as a result. It rests on a polar vibration so soft, at 28 cm⁻¹, that a small error in the forces would change it by more than a fifth. As calculated, the static permittivity would be 99.9 in the plane of a and b and 13.5 along c, with a mean of 71.1. The polar vibrations' mean frequency, weighted by what each adds and taken over inverse squares, is only roughly 30 cm⁻¹.", "The lowest optical vibration's kinetic energy is 95% Mg, and the highest one's 66% Ca and 26% Te.", "The structure's symmetry forbids piezoelectricity."]}, "run_times": {"this_property": ["r²SCAN+rVV10 finite-difference Γ-point phonons with their ground state (8 atoms, 72 k-points): 86 s on 16 vCPUs (Intel Xeon).", "r²SCAN DFPT permittivity and Born charges with their ground state (8 atoms, 72 k-points, 200-point k-mesh for the density and further k-points of its own for the field's response): 27 s on 16 vCPUs (AMD EPYC).", "Together these used 30 vCPU-minutes."]}}